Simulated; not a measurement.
{"formula": "Cu2CrSe4", "space_group": "P-42m", "property": "second-order optical susceptibility", "method": {"name": "r²SCAN perturbation theory to third order, for the electrons at low frequency with the ions held, on the structure from r²SCAN+rVV10", "program": "The DFT code, with our own scripts for the figures over directions", "known_error": "The error of these figures isn't known, since our tests against measurement counted no such run."}, "notes": ["The response has local fields but no excitons, and keeps r²SCAN's own gap, which is about 0.4 eV on its k-mesh, though a mesh can miss the band edges.", "Copper's filled 3d levels lie too high in r²SCAN, which often makes the gap far too narrow, so the electrons' response may be several times too large.", "A direction in square brackets is a lattice vector's.", "The remaining notes are on the crystal's structure and ground state.", "r²SCAN+rVV10 puts Cu's and Ag's filled d levels too high, so such a compound's gap is typically 0.6 to 1.1 eV too narrow, and can close."], "caution": "Some of these results are doubtful; see the notes after them.", "structure": {"cell": {"a": 5.37, "c": 5.41}, "sites": [["Cu", "2e", 0.5, 0, 0], ["Cr", "1a", 0, 0, 0], ["Se", "4n", 0.2342, 0.2342, 0.258]], "relaxed_in": "r²SCAN+rVV10", "starting_structure": "a calculated one, made by putting other elements into a structure from the Materials Project or the Crystallography Open Database and relaxing it with the learned potential PET-OMat"}, "values": {"powder_d_pm_per_V": null, "largest_d_with_pump_and_harmonic_polarised_alike_pm_per_V": null}, "ground_state": {"method": "r²SCAN+rVV10", "program": "dft", "energy_above_hull_meV_per_atom": 152, "magnetic_order": "none"}, "notes_on_the_results": {"notes": ["This run failed a check, so its figures are only in these notes, as calculated, and aren't given as values. In r²SCAN+rVV10 the gap is only 0.19 eV, under our limit of 0.3 eV, below which a response of third order may be far off. In r²SCAN+rVV10 the least direct gap is only 0.30 eV, under our limit of 0.7 eV, below which a response of third order depends strongly on the gap, and may not be converged.", "d = χ⁽²⁾/2 in pm/V, with x, y and z along a, b and c: d₁₄ = +9.50, and symmetry gives the rest.", "Kurtz and Perry's root mean square over orientations, as for a powder, is 8.03 pm/V. With the pump and its harmonic polarised alike, d reaches 11.0 pm/V, along [111].", "The electrons' refractive index at low frequency is 3.192 for light polarised across c and 2.817 along it. Miller's ratio, the powder's d over the cube of the mean susceptibility of 8.44, is 0.013 pm/V. The run bounds its own numerical error at 0.17 pm/V in an entry of d.", "The remaining notes are on the crystal's structure and ground state.", "Another structure of this formula, one built by analogy with a form of Cu₂WSe₄, in space group I-42m, lies 8 meV per atom below the crystal."]}, "run_times": {"this_property": ["r²SCAN DFPT Raman tensors and χ⁽²⁾ with their ground state (7 atoms, 5×5×5 k-mesh, 10×10×10 k-mesh for the density and further k-points of its own for the field's response): 4.2 min on 16 vCPUs (Intel Xeon)."]}}